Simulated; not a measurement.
{"formula": "Ca3CoRhO6", "space_group": "P-1", "property": "band gap and magnetic moments under pressure", "method": {"name": "r²SCAN+U (U = 2.3 eV on Co), from cells of slightly less and more volume with the shape and atoms relaxed, at 0 K", "program": "dft", "known_error": "In our tests of r²SCAN on nine mostly stiff crystals without moments, the gap's dE/d ln V was on average 1.0 eV from the measured one and its dE/dP 7 meV per GPa, though a soft crystal's error per GPa can be many times that, and those tests say nothing of a magnet's slopes."}, "notes": ["The remaining notes are on the crystal's structure and ground state.", "r²SCAN+U can choose the wrong magnetic order, or give one to a crystal that really has none.", "With a U, an order of the d orbitals can distort a crystal far more than it really does."], "caution": "Some of these results are doubtful; see the notes after them.", "values": {"gap_slope_with_pressure_meV_per_GPa": -10.9, "gap_slope_with_log_volume_eV": 1.38, "least_direct_gap_slope_with_log_volume_eV": 1.0, "log_moment_slope_with_log_volume": 0.01, "hydrostatic_bulk_modulus_GPa": 126}, "structure": {"cell": {"a": 6.339, "b": 6.419, "c": 6.425, "alpha": 91.47, "beta": 91.88, "gamma": 91.81}, "sites": [["Ca", "2i", 0.1174, 0.385, 0.7482], ["Ca", "2i", 0.2503, 0.8861, 0.6136], ["Ca", "2i", 0.383, 0.7523, 0.1144], ["Co", "2i", 0.2489, 0.2571, 0.2446], ["Rh", "1a", 0, 0, 0], ["Rh", "1h", 0.5, 0.5, 0.5], ["O", "2i", 0.0376, 0.7015, 0.9084], ["O", "2i", 0.0896, 0.9581, 0.2945], ["O", "2i", 0.2039, 0.5509, 0.4152], ["O", "2i", 0.2954, 0.0846, 0.9482], ["O", "2i", 0.4114, 0.2058, 0.5439], ["O", "2i", 0.4631, 0.592, 0.7981]], "relaxed_in": "r²SCAN+U (U = 2.3 eV on Co)", "starting_structure": "a calculated one from the Materials Project"}, "ground_state": {"method": "r²SCAN+U", "program": "dft", "energy_above_hull_meV_per_atom": 20, "band_gap_eV": 0.34, "magnetic_order": "antiferromagnetic", "kind_of_order_is_decided_in_this_method": false}, "notes_on_the_results": {"notes": ["With 1% less and more volume (steps of 0.01 in ln V), and the shape and atoms relaxed, in the same magnetic order, the pressure changes by +1.29 and −1.23 GPa, which is a bulk modulus of 126 GPa. Each 1% of volume changes a by 0.29%, b by 0.35% and c by 0.36%, and the angles too.", "The r²SCAN+U gap changes by −14 meV when squeezed and by +14 meV when stretched, so dE/d ln V is 1.38 eV and dE/dP is −10.9 meV per GPa.", "The least direct gap changes by −10 meV when squeezed and by +10 meV when stretched, so its dE/d ln V is 1.00 eV and its dE/dP is −7.9 meV per GPa.", "The integral of the spin density's size, which is 0.37 μB per atom, changes by −0.01% when squeezed and by +0.01% when stretched, so d ln m/d ln V is 0.01.", "A slope of under 1 eV in the volume is within the method's error, so even its sign is unsure.", "The remaining notes are on the crystal's structure and ground state.", "The crystal's structure is within 0.1 Å of space group C2/c.", "The crystal's relaxation began in space group R-3c with 22 atoms in the primitive cell, and didn't keep that symmetry.", "The magnetic order is undecided, since the lowest states are too close to rank with confidence.", "The crystal has moments on Rh, which has no U, and in our tests on such compounds the gap in r²SCAN+U was typically a third of HSE06's.", "The ground state leaves out spin–orbit coupling, which is strong on Rh, and can change or remove the moments, and with them the order and any gap."]}, "run_times": {"this_property": ["r²SCAN+U relaxation in a fixed cell, 11 runs (44 atoms, 72 k-points, spin-polarised): from 3.4 min (4 steps) to 9.0 min (7 steps) on 16 vCPUs (AMD EPYC), summing to 65 min.", "r²SCAN+U single point with band energies, 3 runs (44 atoms, 72 k-points, bands at 38 k-points, spin-polarised): 70 s to 1.9 min each on 16 vCPUs (AMD EPYC), summing to 4.4 min.", "Together these used 19 vCPU-hours."]}}